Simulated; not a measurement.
{"layers_of": "CO", "formula": "CO", "series": "Only the coverage changes.", "face": "NiAl(100)", "about": "Part of a network of reactions for the thermal atomic layer deposition of NiAl on itself. The slab was cut from the crystal at rev-vdW-DF2's lattice (a = 2.881 Å), and is 8.6 Å thick, with its lowest 57% of atoms held and Al outermost. In rev-vdW-DF2 its surface energy is 26% above that of the lowest face that was tried, (110), at chemical potentials midway between those of the film's equilibria with its two neighbouring solids. In rev-vdW-DF2's tests of this slab with Cl, CO and an adatom, a finer k-mesh than the energies' moved an energy of adsorption by up to 0.02 eV (1.4%), a wider cell (where the site was the same) by 0.007 eV (0.4%), and more held layers by 0.03 eV (1.9%), where the percentages are of those energies' mean size.", "method": "Plane-wave PAW DFT in our DFT code. rev-vdW-DF2 made the structures and vibrations, from starts that learned potentials proposed, and r²SCAN+rVV10, optB88-vdW and RPBE are single points on those structures. optB88-vdW is close kin to rev-vdW-DF2, so their agreement shows little. RPBE has no dispersion, so it binds large fragments too weakly, to the slab and to each other. A star marks what is adsorbed. Energies are electronic, with no zero-point energy unless they say so. PET-MAD ran with D3 dispersion. The slab is Al48Ni36, with its lowest 48 atoms held, in a cell of 1.00 nm² by 27.5 Å, with a dipole correction. Its k-mesh is 2×2 shifted for structures and 3×3 shifted for energies, which are extrapolated from a Gaussian smearing of 0.2 eV. Each energy had a search for lower electronic states. rev-vdW-DF2's also tested for a magnet, and the other methods have spin only where it found one. Each layer is the lowest that was found with every copy whole and touching the slab, and with no atom of the slab over about 1.8 Å from its site. It has to repeat with the cell, so an order that doesn't fit is missed. Copies may not come within bonding distance, of about 1.25 single bonds, except by metal, Si or B atoms, or as bare P. Nothing here tests a layer against breaking up, or against a compound of the film.", "known_errors": ["Against 9 binding energies of H, O and small molecules on Ru, Rh and Ir, derived from measurements, the mean absolute error was 0.33 eV (29% of the mean size) in rev-vdW-DF2, 0.49 (43%) in r²SCAN+rVV10, 0.33 (29%) in optB88-vdW and 0.29 (25%) in RPBE. In rev-vdW-DF2, all of them were too strong. RPBE's error is mostly that of NH₃ and two alkanes, which it binds too weakly or not at all. In rev-vdW-DF2, 7 differences between them of over 0.2 eV (0.61 on average) were 25% off, and 100% had the right sign. So rev-vdW-DF2 missed our pass mark (0.2 eV and 25%, with differences under 50% off and 85% right in sign). Trends between faces are barely tested. No measured case had a halogen, a precursor or a large ligand, or was on Mo or a compound.", "Against the 7 densest layers seen in vacuum on Ru and Rh, the mean absolute error was 0.10 of a layer (17% of the mean size) in rev-vdW-DF2, 0.14 (23%) in r²SCAN+rVV10, 0.10 (17%) in optB88-vdW and 0.08 (14%) in RPBE. Ours end where one more molecule binds by under 30 kT, partly at assumed temperatures, and Cl's and Br's were 56% and 31% too dense in rev-vdW-DF2, though slow sticking may limit the measured ones. Against 2 measured falls of binding with coverage on Ru, the mean absolute error was 0.18 eV (41% of the mean size) in rev-vdW-DF2, 0.15 (34%) in r²SCAN+rVV10, 0.18 (40%) in optB88-vdW and 0.07 (16%) in RPBE. So rev-vdW-DF2 met our pass mark (20% in the layers, and 0.2 eV and 50% in the falls). No measured case was of a large ligand, or on Mo or a compound.", "For 42 random fragments and faces, a search twice as long from another seed differed by 0.010 eV a copy on average over 216 counts (4% of their mean change with coverage), and 0.24 at worst, where no atom of the slab had moved by over 0.8 Å. Where one had, it was 0.037 eV a copy on average over 69 counts (11% of their mean change with coverage), and 0.23 at worst.", "In 54 random cases with no spin in the narrower cells, VASP's r²SCAN+rVV10 gave the changes in a copy's mean energy with coverage within 0.011 eV of this program's on average (2.4% of their mean size), and 0.05 eV at worst."], "search": "At each count the learned potential PET-MAD began 64 to 96 relaxations, of ordered and random arrangements and of changes to the lowest. Another learned potential also ranked the lowest, with short anneals. DFT relaxed up to 4 of each count, and a lower one may exist.", "reaction": "CO(g) → CO*", "how_to_read": "A further copy's energy is the mean for those added since the row before. Structures have z from the clean slab's highest atom. Only the last listed copy vibrates, with everything else still, and it needn't be a typical one.", "clean_face_in_rev-vdW-DF2": {"sides_Å": [[10.39, 0.0], [-3.99, 9.59]], "repeats_of_its_smallest_cell": 12, "work_function_eV": 4.22, "highest_atoms_Å": "Ni 2.40 8.79 -1.36; Ni 4.79 7.19 -1.37; Ni 7.19 5.59 -1.36; Ni -1.60 7.99 -1.37; Ni 0.80 6.39 -1.37; Ni 3.20 4.79 -1.37; Ni 5.59 3.20 -1.37; Ni 7.99 1.60 -1.36; Ni -0.80 4.00 -1.36; Ni 1.60 2.40 -1.36; Ni 3.99 0.80 -1.37; Ni 0.00 0.00 -1.37; Al 2.80 6.79 0.00; Al 5.19 5.19 0.00; Al 7.59 3.59 0.00; Al -1.20 5.99 0.00; Al 1.20 4.40 0.00; Al 3.60 2.80 0.00; Al 5.99 1.20 0.00; Al 4.39 9.19 0.00; Al -0.40 2.00 0.00; Al 2.00 0.40 0.00; Al 0.40 8.39 0.00; Al 6.79 7.59 0.00"}, "layers": [{"copies": 1, "per_nm²": 1.0, "each_further_copy_eV": {"rev-vdW-DF2": -1.83, "r²SCAN+rVV10": -2.04, "optB88-vdW": -1.85, "RPBE": -1.1, "range": "0.94 eV, 55% of their mean size (0.21 eV without RPBE)", "signs": "agree"}, "in_rev-vdW-DF2": {"copies_by_their_bonds": {"C to 4 Al and 1 Ni; O to 2 Al": 1}, "bonds_to_the_slab_Å": {"C–Al": "1.96 to 2.38", "C–Ni": "2.17", "O–Al": "1.91"}, "mean_bader_charge_e": -2.64, "work_function_eV": 4.33, "largest_move_of_a_slab_atom_Å": 0.15, "the_last_copy's_wavenumbers_cm-1": "283 359 365 433 600 838", "structure_Å": "C 2.87 5.01 0.63; O 4.00 4.26 1.23"}}, {"copies": 3, "per_nm²": 3.0, "each_further_copy_eV": {"rev-vdW-DF2": -1.66, "r²SCAN+rVV10": -1.87, "optB88-vdW": -1.68, "RPBE": -0.92, "range": "0.95 eV, 62% of their mean size (0.21 eV without RPBE)", "signs": "agree"}, "mean_of_all_copies_eV": {"rev-vdW-DF2": -1.72, "r²SCAN+rVV10": -1.92, "optB88-vdW": -1.74, "RPBE": -0.98}, "in_rev-vdW-DF2": {"copies_by_their_bonds": {"C to 4 Al and 1 Ni; O to 2 Al": 3}, "bonds_to_the_slab_Å": {"C–Al": "1.96 to 2.44", "C–Ni": "2.16 to 2.18", "O–Al": "1.90 to 1.92"}, "to_the_nearest_other_copy_Å": "3.07", "mean_bader_charge_e": -2.58, "work_function_eV": 4.6, "largest_move_of_a_slab_atom_Å": 0.14, "the_last_copy's_wavenumbers_cm-1": "278 355 418 429 603 844", "structure_Å": "C -4.31 9.80 0.64; O -3.21 9.03 1.23; C 2.87 5.00 0.64; O 4.01 4.28 1.23; C 4.35 0.56 0.66; O 3.23 1.31 1.22"}}, {"copies": 4, "per_nm²": 4.0, "each_further_copy_eV": {"rev-vdW-DF2": -1.62, "r²SCAN+rVV10": -1.83, "optB88-vdW": -1.65, "RPBE": -0.85, "range": "0.98 eV, 66% of their mean size (0.21 eV without RPBE)", "signs": "agree"}, "mean_of_all_copies_eV": {"rev-vdW-DF2": -1.69, "r²SCAN+rVV10": -1.9, "optB88-vdW": -1.71, "RPBE": -0.95}, "in_rev-vdW-DF2": {"copies_by_their_bonds": {"C to 4 Al and 1 Ni; O to 2 Al": 4}, "bonds_to_the_slab_Å": {"C–Al": "1.96 to 2.41", "C–Ni": "2.18", "O–Al": "1.90"}, "to_the_nearest_other_copy_Å": "3.05", "mean_bader_charge_e": -2.56, "work_function_eV": 4.81, "largest_move_of_a_slab_atom_Å": 0.14, "the_last_copy's_wavenumbers_cm-1": "273 359 423 428 604 863", "structure_Å": "C -4.33 9.81 0.65; O -3.21 9.06 1.22; C 2.86 5.02 0.65; O 3.98 4.27 1.21; C 4.33 0.57 0.65; O 3.21 1.32 1.21; C 7.53 5.37 0.65; O 6.41 6.11 1.21"}}, {"copies": 5, "per_nm²": 5.0, "each_further_copy_eV": {"rev-vdW-DF2": -0.85, "r²SCAN+rVV10": -1.01, "optB88-vdW": -0.91, "RPBE": 0.0, "range": "1.01 eV, 146% of their mean size (0.16 eV without RPBE)", "signs": "too near zero to tell"}, "mean_of_all_copies_eV": {"rev-vdW-DF2": -1.52, "r²SCAN+rVV10": -1.72, "optB88-vdW": -1.55, "RPBE": -0.76}, "in_rev-vdW-DF2": {"copies_by_their_bonds": {"C to 4 Al and 1 Ni; O to 2 Al": 5}, "bonds_to_the_slab_Å": {"C–Al": "1.92 to 2.48", "C–Ni": "2.01 to 2.20", "O–Al": "1.86 to 1.91"}, "to_the_nearest_other_copy_Å": "2.89 to 2.96", "mean_bader_charge_e": -2.6, "work_function_eV": 4.93, "largest_move_of_a_slab_atom_Å": 0.45, "the_last_copy's_wavenumbers_cm-1": "336 349 403 466 610 871", "structure_Å": "C 2.82 4.88 0.60; O 3.90 4.16 1.29; C -4.27 9.86 0.60; O -3.17 9.12 1.26; C 4.30 0.59 0.64; O 3.18 1.32 1.21; C 4.98 7.00 0.48; O 3.91 7.71 1.27; C 7.57 5.72 0.56; O 6.92 4.63 1.31"}}, {"copies": 6, "per_nm²": 6.0, "each_further_copy_eV": {"rev-vdW-DF2": -0.27, "r²SCAN+rVV10": -0.42, "optB88-vdW": -0.3, "RPBE": 0.5, "range": "0.92 eV, 247% of their mean size (0.15 eV without RPBE)", "signs": "differ, but only by RPBE's"}, "mean_of_all_copies_eV": {"rev-vdW-DF2": -1.31, "r²SCAN+rVV10": -1.5, "optB88-vdW": -1.34, "RPBE": -0.55}, "in_rev-vdW-DF2": {"copies_by_their_bonds": {"C to 4 Al and 1 Ni; O to 2 Al": 6}, "bonds_to_the_slab_Å": {"C–Al": "1.91 to 2.43", "C–Ni": "1.99 to 2.21", "O–Al": "1.85 to 1.90"}, "to_the_nearest_other_copy_Å": "2.83 to 2.96", "mean_bader_charge_e": -2.64, "work_function_eV": 5.23, "largest_move_of_a_slab_atom_Å": 0.38, "the_last_copy's_wavenumbers_cm-1": "322 337 412 465 630 889", "structure_Å": "C 2.86 4.84 0.53; O 3.92 4.15 1.30; C -4.22 9.77 0.60; O -3.10 9.08 1.32; C 4.35 0.57 0.65; O 3.24 1.29 1.23; C 4.87 7.06 0.45; O 3.77 7.75 1.23; C 7.42 5.84 0.45; O 6.78 4.79 1.29; C -0.91 3.74 0.58; O -0.26 4.83 1.31"}}, {"copies": 8, "per_nm²": 8.0, "each_further_copy_eV": {"rev-vdW-DF2": -0.46, "r²SCAN+rVV10": -0.55, "optB88-vdW": -0.5, "RPBE": 0.2, "range": "0.75 eV, 175% of their mean size (0.09 eV without RPBE)", "signs": "differ, but only by RPBE's"}, "mean_of_all_copies_eV": {"rev-vdW-DF2": -1.1, "r²SCAN+rVV10": -1.27, "optB88-vdW": -1.13, "RPBE": -0.36}, "in_rev-vdW-DF2": {"copies_by_their_bonds": {"C to 4 Al and 1 Ni; O to 2 Al": 7, "C to 1 Al": 1}, "bonds_to_the_slab_Å": {"C–Al": "1.89 to 2.43", "C–Ni": "1.99 to 2.09", "O–Al": "1.84 to 1.91"}, "to_the_nearest_other_copy_Å": "2.74 to 3.04", "mean_bader_charge_e": -2.28, "work_function_eV": 5.3, "largest_move_of_a_slab_atom_Å": 0.41, "the_last_copy_is_bonded": "C to 1 Al", "the_last_copy's_wavenumbers_cm-1": "39 52 220 229 306 1981", "structure_Å": "C 5.63 2.94 0.51; O 6.45 3.86 1.30; C 1.25 2.70 0.50; O 2.31 2.05 1.29; C 10.63 -0.05 0.41; O 9.59 0.59 1.27; C 3.52 4.68 0.44; O 2.52 5.31 1.28; C -1.63 7.68 0.50; O -0.97 8.71 1.32; C 4.61 7.34 0.45; O 5.65 6.70 1.29; C 2.42 9.05 0.60; O 1.72 8.03 1.38; C -0.84 5.13 1.95; O -0.77 4.95 3.08"}}, {"copies": 10, "per_nm²": 10.0, "each_further_copy_eV": {"rev-vdW-DF2": -0.68, "r²SCAN+rVV10": -0.4, "optB88-vdW": -0.66, "RPBE": -1.43, "range": "1.03 eV, 130% of their mean size (0.28 eV without RPBE)", "signs": "agree"}, "mean_of_all_copies_eV": {"rev-vdW-DF2": -1.02, "r²SCAN+rVV10": -1.09, "optB88-vdW": -1.04, "RPBE": -0.57}, "in_rev-vdW-DF2": {"copies_by_their_bonds": {"C to 1 Al": 8, "C to 2 Al": 2}, "bonds_to_the_slab_Å": {"C–Al": "1.98 to 2.19"}, "to_the_nearest_other_copy_Å": "2.99 to 3.07", "mean_bader_charge_e": -0.59, "work_function_eV": 5.37, "largest_move_of_a_slab_atom_Å": 0.13, "the_last_copy_is_bonded": "C to 2 Al", "the_last_copy's_wavenumbers_cm-1": "111 136 266 305 370 1741", "structure_Å": "C 0.89 1.15 1.63; O 0.90 1.15 2.82; C 2.68 6.95 1.89; O 2.63 7.02 3.04; C 7.60 3.23 1.87; O 7.59 3.08 3.01; C 0.08 8.65 1.86; O -0.05 8.74 3.00; C 6.89 7.68 1.88; O 6.95 7.72 3.03; C -1.08 5.83 1.89; O -1.03 5.77 3.04; C 4.39 9.55 1.87; O 4.39 9.70 3.01; C 1.51 4.13 1.86; O 1.65 4.04 3.00; C 5.09 5.10 1.88; O 5.03 5.05 3.03; C 4.71 2.04 1.63; O 4.69 2.05 2.82"}}, {"copies": 12, "per_nm²": 12.1, "each_further_copy_eV": {"rev-vdW-DF2": -0.6, "r²SCAN+rVV10": -0.76, "optB88-vdW": -0.64, "RPBE": 0.17, "range": "0.93 eV, 171% of their mean size (0.16 eV without RPBE)", "signs": "differ, but only by RPBE's"}, "mean_of_all_copies_eV": {"rev-vdW-DF2": -0.95, "r²SCAN+rVV10": -1.04, "optB88-vdW": -0.97, "RPBE": -0.45}, "in_rev-vdW-DF2": {"copies_by_their_bonds": {"C to 1 Al": 12}, "bonds_to_the_slab_Å": {"C–Al": "1.97"}, "to_the_nearest_other_copy_Å": "2.88", "mean_bader_charge_e": -0.54, "work_function_eV": 5.38, "largest_move_of_a_slab_atom_Å": 0.08, "the_last_copy's_wavenumbers_cm-1": "118 143 322 329 334 1930", "structure_Å": "C 2.24 0.27 1.87; O 2.32 0.24 3.03; C -0.19 1.81 1.87; O -0.14 1.75 3.03; C 3.00 6.60 1.87; O 3.06 6.55 3.03; C 7.83 3.46 1.87; O 7.90 3.42 3.03; C 0.64 8.25 1.87; O 0.71 8.21 3.03; C 6.58 7.77 1.87; O 6.52 7.82 3.03; C -1.42 6.16 1.87; O -1.48 6.21 3.03; C 4.14 9.31 1.87; O 4.06 9.34 3.03; C 3.38 2.97 1.87; O 3.32 3.03 3.03; C 0.94 4.51 1.87; O 0.87 4.55 3.03; C 5.44 5.07 1.87; O 5.51 5.03 3.03; C 5.77 1.37 1.87; O 5.71 1.41 3.03"}}, {"copies": 14, "per_nm²": 14.1, "each_further_copy_eV": {"rev-vdW-DF2": 1.06, "r²SCAN+rVV10": 1.15, "optB88-vdW": 1.07, "RPBE": 2.06, "range": "1.00 eV, 75% of their mean size (0.09 eV without RPBE)", "signs": "agree"}, "mean_of_all_copies_eV": {"rev-vdW-DF2": -0.66, "r²SCAN+rVV10": -0.72, "optB88-vdW": -0.68, "RPBE": -0.09}, "in_rev-vdW-DF2": {"copies_by_their_bonds": {"C to 1 Al": 8, "C to 2 Al": 5, "C to 3 Al and 1 Ni; O to 2 Al": 1}, "bonds_to_the_slab_Å": {"C–Al": "1.94 to 2.30", "C–Ni": "1.92", "O–Al": "1.89 to 1.91"}, "to_the_nearest_other_copy_Å": "2.43 to 2.76", "mean_bader_charge_e": -0.7, "work_function_eV": 5.84, "largest_move_of_a_slab_atom_Å": 0.55, "the_last_copy_is_bonded": "C to 3 Al and 1 Ni; O to 2 Al", "the_last_copy's_wavenumbers_cm-1": "335 356 410 439 630 869", "structure_Å": "C 1.98 4.54 2.00; O 2.20 4.51 3.13; C -0.21 6.34 2.34; O -0.11 6.31 3.48; C 7.60 6.41 1.85; O 7.35 6.32 2.99; C 7.57 3.51 1.87; O 7.78 3.46 2.99; C -0.39 1.33 2.12; O -0.45 1.26 3.25; C 2.74 7.11 1.84; O 2.77 7.25 2.99; C 2.59 1.87 1.68; O 2.50 1.88 2.85; C -2.31 9.00 1.80; O -2.29 8.93 2.96; C 7.24 0.42 1.68; O 7.24 0.47 2.85; C 4.99 5.13 1.83; O 4.92 5.11 2.98; C 5.14 2.18 1.66; O 5.17 2.28 2.83; C 5.45 8.16 1.68; O 5.36 8.07 2.84; C 4.53 -0.64 1.82; O 4.54 -0.43 2.96; C -0.89 4.40 0.23; O -0.10 3.49 1.05"}}, {"copies": 16, "per_nm²": 16.1, "each_further_copy_eV": {"rev-vdW-DF2": 1.64, "r²SCAN+rVV10": 1.61, "optB88-vdW": 1.75, "RPBE": 2.7, "range": "1.09 eV, 57% of their mean size (0.14 eV without RPBE)", "signs": "agree"}, "mean_of_all_copies_eV": {"rev-vdW-DF2": -0.37, "r²SCAN+rVV10": -0.43, "optB88-vdW": -0.38, "RPBE": 0.26}, "in_rev-vdW-DF2": {"copies_by_their_bonds": {"C to 1 Al": 12, "C to 2 Al": 4}, "bonds_to_the_slab_Å": {"C–Al": "1.97 to 2.27"}, "to_the_nearest_other_copy_Å": "2.43 to 2.50", "mean_bader_charge_e": -0.56, "work_function_eV": 6.4, "largest_move_of_a_slab_atom_Å": 0.11, "the_last_copy_is_bonded": "C to 1 Al", "the_last_copy's_wavenumbers_cm-1": "210 265 330 366 373 1962", "structure_Å": "C 7.77 6.37 1.70; O 7.67 6.26 2.85; C 0.96 3.98 1.80; O 0.90 3.87 2.95; C -0.20 6.19 1.80; O -0.09 6.30 2.94; C 6.99 1.39 1.80; O 7.11 1.51 2.95; C 5.07 6.15 1.79; O 5.12 6.29 2.93; C 1.87 1.35 1.79; O 1.92 1.50 2.93; C 4.58 1.58 1.70; O 4.48 1.46 2.85; C 4.16 8.78 1.81; O 4.10 8.66 2.95; C 6.67 8.55 1.79; O 6.72 8.69 2.93; C 3.47 3.75 1.78; O 3.52 3.90 2.93; C 1.40 8.58 1.80; O 1.51 8.70 2.95; C 2.56 6.38 1.80; O 2.50 6.26 2.95; C -1.02 8.77 1.70; O -1.11 8.65 2.85; C -1.80 3.79 1.80; O -1.68 3.91 2.95; C 6.17 3.98 1.70; O 6.08 3.86 2.85; C -0.63 1.59 1.81; O -0.70 1.47 2.95"}}], "denser_layers": "With 17 copies PET-MAD's relaxations left no such layer: two copies came within bonding distance (19 starts); a copy rose out of contact with the slab (12 starts); one of the slab's atoms left its site (1 start). DFT didn't try that count. Beyond 12 in the cell further copies are unbound against CO(g) in every method, so those rows are forced packings. A real layer may saturate well before that.", "unevenness": "In rev-vdW-DF2 these counts lie above patches of a thinner and a denser layer: 6 (0.27 eV a cell), 8 (0.42 eV a cell). Either the copies gather into islands, or the cell or the search missed a lower arrangement.", "lower_structures": ["In rev-vdW-DF2, with 14 in the cell, a start in which a copy rose out of contact with the slab ended 0.87 eV a cell lower, so that layer is at best metastable.", "In rev-vdW-DF2, with 16 in the cell, a start in which a copy rose out of contact with the slab ended 3.16 eV a cell lower, so that layer is at best metastable."], "whether_the_methods_agree_on_further_copies": {"margin_eV": 0.05, "on_each_member's_sign": {"agree": 6, "disagree": 3, "too_close_to_tell": 1}, "on_each_pair's_order": {"agree": 36, "disagree": 6, "too_close_to_tell": 3}}, "run_times": ["a search for a fragment's layers with the learned potential PET-MAD (120 atoms): 3,841 s on 16 vCPUs (AMD EPYC).", "anneals by molecular dynamics, and relaxations with a learned potential, and not DFT, 10 runs (86 to 116 atoms): 82 to 171 s each on one shared H100.", "relaxations with a learned potential, and not DFT, 10 runs (86 to 116 atoms): 1 to 5 s each on one shared H100.", "rev-vdW-DF2 relaxation of a slab in our DFT code, 40 runs (84 to 116 atoms): 45 to 1,799 s each on 16 vCPUs (AMD EPYC, Intel Xeon).", "rev-vdW-DF2 single point on a slab in our DFT code, with a search for lower electronic states, 12 runs (84 to 116 atoms): 37 to 738 s each on 16 vCPUs (AMD EPYC, Intel Xeon).", "r²SCAN+rVV10 single point on a slab in our DFT code, with a search for lower electronic states, 11 runs (84 to 116 atoms): 130 to 632 s each on 16 vCPUs (AMD EPYC, Intel Xeon).", "optB88-vdW single point on a slab in our DFT code, with a search for lower electronic states, 11 runs (84 to 116 atoms): 40 to 169 s each on 16 vCPUs (AMD EPYC, Intel Xeon).", "RPBE single point on a slab in our DFT code, with a search for lower electronic states, 11 runs (84 to 116 atoms): 25 to 177 s each on 16 vCPUs (AMD EPYC, Intel Xeon).", "rev-vdW-DF2 force constants of an adsorbate by finite differences in our DFT code, 10 runs (86 to 116 atoms): 140 to 652 s each on 16 vCPUs (AMD EPYC, Intel Xeon)."]}